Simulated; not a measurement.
{"formula": "ScZr6Fe2", "space_group": "C2/m", "property": "relaxed structure and formation energy", "method": {"name": "r²SCAN", "program": "dft", "known_error": "On magnetic metals in our tests, it missed measured formation enthalpies by 0.08 eV per atom and volumes by 2% on average. Its competing phases and elements may have used any of our builds. Put on one zero, their energies agreed within 0.13 meV per atom in nine of ten, but about one magnetic run in fifty ended in another state."}, "notes": ["A learned potential took the relaxation's first steps, and DFT finished it. No distortion of lower symmetry was looked for, except any that an order of spins or orbitals brings, so the crystal may be unstable against one.", "The hull is built from a list of measured and predicted phases of these elements, in the same method. Most of those were relaxed by a learned potential and then loosely by DFT, which in a few left the potential's cell as it was.", "In our tests the cohesive energies of 22 transition metals missed by 0.4 eV per atom on average, and a compound carries its elements' errors in proportion.", "The states at the Fermi level are averaged over about 0.1 eV.", "A label such as Zr1 counts that element's sites, in the structure's order.", "The formation energy is relative to hcp Sc (ferromagnetic in r²SCAN, unlike the real metal; the moments lower that metal by about 40 meV per Sc atom), ω-Zr (lower in r²SCAN than its usual form) and ferromagnetic bcc Fe.", "Our list of phases has no other structure of this formula, so none was compared.", "r²SCAN puts the magnetic metals Cr, Fe and Co too low in energy beside many of their compounds, so one that has been made can seem unstable, most of all where that element is among its competing phases. In our tests, the formation energies of CoSb, Co₂P, Zr₂Co, HfCo₂, FeGe, FeSi and Cr₃Si lay about 0.1 to 0.2 eV per atom above measured ones, but those of Pt's alloys with Cr or Fe (CrPt₃, FePt, FePt₃ and Fe₃Pt) lay about as far below.", "r²SCAN can give a metal moments that are too large, or that the real one lacks, and can choose the wrong order."], "structure": {"cell": {"a": 11.005, "b": 3.326, "c": 10.608, "beta": 109.08}, "sites": [["Sc", "2a", 0, 0, 0], ["Zr", "4i", 0.0286, 0, 0.3134], ["Zr", "4i", 0.3037, 0, 0.1265], ["Zr", "4i", 0.3302, 0, 0.4268], ["Fe", "4i", 0.3272, 0, 0.7738]], "relaxed_in": "r²SCAN", "before_relaxation": {"source": "a calculated one from the Alexandria database", "space_group": "C2/m", "cell": {"a": 10.974, "b": 3.303, "c": 10.557, "beta": 108.2}, "sites": [["Sc", "2a", 0, 0, 0], ["Zr", "4i", 0.0287, 0, 0.3134], ["Zr", "4i", 0.3022, 0, 0.1271], ["Zr", "4i", 0.3306, 0, 0.4285], ["Fe", "4i", 0.329, 0, 0.7745]]}}, "values": {"formation_energy_eV_per_atom": 0.019, "energy_above_hull_meV_per_atom": 101, "cohesive_energy_eV_per_atom": 5.26, "band_gap_eV": 0.0, "states_at_fermi_level_per_eV_per_atom": 0.82, "unenhanced_sommerfeld_coefficient_mJ_per_K2_per_mol_of_atoms": 1.94, "density_g_per_cm3": 6.37, "volume_Å3_per_atom": 20.38, "magnetic_order": "antiferromagnetic", "kind_of_order_is_decided_in_this_method": true, "net_moment_μB_per_formula_unit": 0.0, "dimensions_of_bonding": 3, "is_polar": false, "nearest_neighbours_Å": {"Zr–Fe": 2.64, "Sc–Fe": 3.03}, "neighbours": {"Sc": "4 Fe at 3.03 Å, 8 Zr (2 at 3.17, 2 at 3.24 and 4 at 3.34 Å) and 2 Sc at 3.33 Å", "Zr1": "2 Fe at 2.66 Å (77° apart), 9 Zr at 3.10 to 3.33 Å and 1 Sc at 3.24 Å", "Zr2": "2 Fe at 2.64 Å (78° apart), 7 Zr (2 at 3.05, 3 at 3.10 and 2 at 3.33 Å) and 3 Sc (1 at 3.17 and 2 at 3.34 Å)", "Zr3": "2 Fe at 2.81 Å (73° apart) and 11 Zr at 3.10 to 3.55 Å", "Fe": "6 Zr (2 at 2.64, 2 at 2.66 and 2 at 2.81 Å) and 2 Sc at 3.03 Å"}, "shortest_distances_of_other_pairs_Å": {"Fe–Fe": 3.33}, "lowest_mixture_of_other_formulas": [{"formula": "ScZr8", "space_group": "P6/mmm", "share_of_atoms": 0.667, "formation_energy_eV_per_atom": -0.02, "structure_is_by_analogy": true}, {"formula": "ScZr3Fe8", "space_group": "R3m", "share_of_atoms": 0.222, "formation_energy_eV_per_atom": -0.206, "structure_is_from": "Alexandria"}, {"formula": "ScZrFe4", "space_group": "F-43m", "share_of_atoms": 0.111, "formation_energy_eV_per_atom": -0.211, "structure_is_from": "the Materials Project"}], "energy_above_that_mixture_meV_per_atom": 101}, "run_times": {"relaxation_and_ground_state": ["The learned potential PET-OMat, first guess at the structure, which DFT may not use (9 atoms): 6 s on 4 vCPUs (AMD EPYC).", "r²SCAN single point, 2 runs (9 atoms): 19 s (240 k-points, light settings) and 23 s (80 k-points, spin-polarised) on 4 vCPUs (AMD EPYC).", "r²SCAN single point, 24 runs (spin-polarised): from 11 s (9 atoms, 240 k-points, light settings) to 86 s (36 atoms, 72 k-points, light settings) on 16 vCPUs (AMD EPYC), summing to 11 min.", "r²SCAN relaxation, 2 runs (spin-polarised): 28 s (9 atoms, 225 k-points, 7 steps) and 54 s (18 atoms, 144 k-points, 5 steps) on 16 vCPUs (AMD EPYC).", "r²SCAN single point with band energies (18 atoms, 300 k-points, bands at 217 k-points, spin-polarised): 98 s on 16 vCPUs (AMD EPYC).", "Together these used 3.8 vCPU-hours."]}}